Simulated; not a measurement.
{"formula": "Sr2GaRhO5", "space_group": "Cmc2_1", "property": "Bader charges", "method": {"name": "r²SCAN, with Bader's analysis of the density", "program": "our DFT code", "known_error": "In our tests on over 100 crystals, our DFT code's and VASP's mean charges of an element differed by 0.01 e in the median, and by about 0.3 e at most, in perchlorates, where our DFT code's match a calculation with all the electrons."}, "notes": ["Sites are numbered by element in the order of the structure's list, and are given only where an element's atoms differ by 0.05 e or more.", "A Bader charge is not an oxidation state: in a salt it's usually smaller, and in an alloy it also counts how the atoms share the space.", "Our own script averages the atoms' charges, and gives any maximum of the density on a bond between two like atoms of a non-metal or metalloid to those atoms.", "The remaining notes are on the crystal's structure and ground state.", "In our tests on compounds of Rh, Ir, Pd, Pt or Au with oxygen or a halogen, the gap in r²SCAN was typically 30 to 50% narrower than HSE06's, which may itself be too wide."], "structure": {"cell": {"a": 3.309, "b": 13.297, "c": 10.473}, "sites": [["Sr", "4a", 0, 0.1047, 0], ["Sr", "4a", 0, 0.1464, 0.3796], ["Ga", "4a", 0, 0.4719, 0.229], ["Rh", "4a", 0, 0.2128, 0.6626], ["O", "4a", 0, 0.0589, 0.6473], ["O", "4a", 0, 0.2814, 0.0399], ["O", "4a", 0, 0.3177, 0.2811], ["O", "4a", 0, 0.3775, 0.6805], ["O", "4a", 0, 0.4936, 0.8974]], "relaxed_in": "r²SCAN", "starting_structure": "a calculated one from the Alexandria database"}, "values": {"mean_charges_e": {"Sr": 1.58, "Ga": 1.9, "Rh": 1.24, "O": -1.26}, "charges_of_unlike_sites_e": {"O1": -1.22, "O2": -1.16, "O3": -1.16, "O4": -1.35, "O5": -1.4}, "mean_basin_volumes_Å3": {"Sr": 15.4, "Ga": 8.1, "Rh": 13.0, "O": 12.7}}, "ground_state": {"method": "r²SCAN", "program": "our DFT code", "energy_above_hull_meV_per_atom": 46, "magnetic_order": "none"}, "run_times": {"this_property": ["Our DFT code, r²SCAN single point with Bader charges (18 atoms, 180 k-points): 43 s on 4 vCPUs (AMD EPYC)."]}}